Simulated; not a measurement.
{"formula": "KNaV4O9·2H2O", "space_group": "C2/c", "property": "electric field gradients and quadrupole couplings", "method": {"name": "r²SCAN+U (U = 1 eV on V)", "program": "dft", "known_error": "In our tests on 74 crystals, none a known magnet or with a U, 83 quadrupole couplings lay typically 10% from the measured ones, but small ones can be far off, and in four salts with nearly degenerate d orbitals Fe's Mössbauer splittings were mostly 1.6 to 3 times too large."}, "notes": ["The gradients are for atoms at rest. Vzz is the tensor's principal value of largest size. A coupling is the size of eQVzz/h, for the isotope's tabulated quadrupole moment Q (Stone, IAEA, INDC(NDS)-0833, 2021). A site's number counts its element's sites in the structure's order.", "The gradients are those of the magnetic state, whose order, uneven filling of the orbitals or slight distortion can give a site a gradient or an asymmetry that the structure's symmetry forbids. Where it makes a site's atoms differ, the largest is given. An NQR line leaves out the hyperfine field of that order, which would split it.", "Our tests had no ²H. Where water or a CH₃, NH₃ or NH₄ group turns, a measured coupling is an average, and can be far smaller.", "The remaining notes are on the crystal's structure and ground state.", "r²SCAN+U can choose the wrong magnetic order, or give one to a crystal that really has none.", "A U can give moments to a compound with one d electron that really has none, as it does the metal SrVO₃, and VO₂, whose ions really pair."], "caution": "Some of these results are doubtful; see the notes after them.", "structure": {"cell": {"a": 8.266, "b": 15.51, "c": 8.346, "beta": 90.37}, "sites": [["K", "4e", 0, 0.0117, 0.25], ["Na", "4e", 0, 0.3475, 0.25], ["V", "8f", 0.0976, 0.7965, 0.0378], ["V", "8f", 0.2069, 0.2916, 0.844], ["O", "4e", 0, 0.7572, 0.25], ["O", "8f", 0.0966, 0.1, 0.5214], ["O", "8f", 0.1052, 0.2515, 0.039], ["O", "8f", 0.1724, 0.4523, 0.1522], ["O", "8f", 0.2075, 0.3962, 0.8345], ["O", "8f", 0.2095, 0.2541, 0.3549], ["H", "8f", 0.1638, 0.4886, 0.6895], ["H", "8f", 0.1856, 0.4536, 0.0367]], "relaxed_in": "r²SCAN+U (U = 1 eV on V)", "starting_structure": "a measured one from the Crystallography Open Database"}, "values": {"sites": {"K": {"Vzz_1e21_V_per_m2": -1.09, "asymmetry": 0.56, "isotope": "39K", "quadrupole_coupling_size_MHz": 1.59, "highest_NQR_line_MHz": 0.834}, "Na": {"Vzz_1e21_V_per_m2": 1.36, "asymmetry": 0.15, "Vzz_axis": "at 86° to its shortest bond (to O)", "isotope": "23Na", "quadrupole_coupling_size_MHz": 3.42, "highest_NQR_line_MHz": 1.71}, "V1": {"Vzz_1e21_V_per_m2": 6.72, "asymmetry": 0.69, "isotope": "51V", "quadrupole_coupling_size_MHz": 8.45, "highest_NQR_line_MHz": 1.72}, "V2": {"Vzz_1e21_V_per_m2": 7.48, "asymmetry": 0.54, "isotope": "51V", "quadrupole_coupling_size_MHz": 9.41, "highest_NQR_line_MHz": 1.96}, "O1": {"Vzz_1e21_V_per_m2": -1.36, "asymmetry": 0.07, "isotope": "17O", "quadrupole_coupling_size_MHz": 0.839, "highest_NQR_line_MHz": 0.251}, "O2": {"Vzz_1e21_V_per_m2": 0.98, "asymmetry": 0.27, "isotope": "17O", "quadrupole_coupling_size_MHz": 0.607, "highest_NQR_line_MHz": 0.179}, "O3": {"Vzz_1e21_V_per_m2": -3.11, "asymmetry": 0.47, "isotope": "17O", "quadrupole_coupling_size_MHz": 1.92, "highest_NQR_line_MHz": 0.555}, "O4": {"Vzz_1e21_V_per_m2": -14.2, "asymmetry": 0.84, "isotope": "17O", "quadrupole_coupling_size_MHz": 8.81, "highest_NQR_line_MHz": 2.39}, "O5": {"Vzz_1e21_V_per_m2": 0.69, "asymmetry": 0.54, "isotope": "17O", "quadrupole_coupling_size_MHz": 0.425, "highest_NQR_line_MHz": 0.121}, "O6": {"Vzz_1e21_V_per_m2": -3.17, "asymmetry": 0.52, "isotope": "17O", "quadrupole_coupling_size_MHz": 1.96, "highest_NQR_line_MHz": 0.562}, "H1": {"Vzz_1e21_V_per_m2": 3.87, "asymmetry": 0.1, "isotope": "2H", "quadrupole_coupling_size_MHz": 0.267, "highest_NQR_line_MHz": 0.207}, "H2": {"Vzz_1e21_V_per_m2": 3.9, "asymmetry": 0.11, "isotope": "2H", "quadrupole_coupling_size_MHz": 0.27, "highest_NQR_line_MHz": 0.21}}}, "ground_state": {"method": "r²SCAN+U", "program": "dft", "energy_above_hull_meV_per_atom": 13, "magnetic_order": "antiferromagnetic"}, "notes_on_the_results": {"notes": ["Where the asymmetry is near 1, Vzz's sign and axis say little.", "The remaining notes are on the crystal's structure and ground state.", "The electrons with a U may settle in several states, and this is the lowest that a search found in this cell."]}, "run_times": {"this_property": ["r²SCAN+U single point with electric field gradients (42 atoms, 96 k-points, spin-polarised): 2.2 min on 16 vCPUs (Intel Xeon)."]}}